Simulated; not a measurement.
{"formula": "Ba2Pd7", "space_group": "R-3m", "property": "optical response and colour of a metal", "method": {"name": "r²SCAN", "program": "dft", "known_error": "In our tests on 21 metals, its reflectance near 633 nm missed the measured one by 4 percentage points in the median, but by 19 to 28 in copper, TiN and AuAl₂, and in an earlier test by 38 in VN."}, "notes": ["The spectrum is that of independent particles, without local fields or spin–orbit coupling. The free electrons' damping isn't calculated, but taken as 0.1 eV. The transitions between bands are smeared by 0.1 eV, and their lifetimes, which would smooth peaks and dips, are left out.", "A reflectance is a flat surface's at normal incidence, and the colour is that of its mirror reflection in daylight. They and ε are means over polarisations. The film is free-standing and has that mean ε, and the sunlight is AM1.5G. The sphere is far smaller than the wavelength, and a value for a range is a mean over photon energy.", "The lowest plasmon is taken as the first energy at which ε₁ rises through zero with an ε₂ under 2, or under 5 if that zero is sharp. The strongest peak of energy loss can lie far higher. Over 8 eV ε₁ often grazes zero, so the plasmon can be many eV wide, and another zero could have counted. Its energy hasn't been tested against measurement."], "structure": {"cell": {"a": 5.591, "c": 39.998}, "sites": [["Ba", "6c", 0, 0, 0.3527], ["Ba", "6c", 0, 0, 0.449], ["Pd", "3a", 0, 0, 0], ["Pd", "6c", 0, 0, 0.1127], ["Pd", "6c", 0, 0, 0.2211], ["Pd", "9d", 0.5, 0, 0.5], ["Pd", "18h", 0.1661, 0.8339, 0.7242]], "relaxed_in": "r²SCAN", "starting_structure": "a calculated one from the Alexandria database"}, "values": {"unscreened_plasma_energy_of_free_electrons_eV": 2.57, "least_unscreened_plasma_energy_over_polarisations_eV": 2.27, "polarisation_of_plasmon_and_onset": "across c", "lowest_plasmon_eV": 8.49, "interband_onset_eV": null, "reflectance_percent": {"450 nm": 50, "550 nm": 53, "633 nm": 51, "650 nm": 52}, "permittivity_at_633_nm": {"ε1": -0.1, "ε2": 19}, "interband_ε2": {"0.5 eV": 42, "0.75 eV": 32, "1 eV": 31, "1.25 eV": 25, "1.5 eV": 25, "2 eV": 18, "3 eV": 12, "5 eV": 6.4}, "plasmonic_quality_−ε1/ε2_at_633_nm": 0.01, "colour_CIELAB": {"L*": 77, "a*": -3, "b*": 2, "C*": 3}, "sunlight_absorbed_by_an_opaque_piece_percent": 45, "daylight_through_a_10_nm_film_percent": 25, "width_of_hyperbolic_range_eV": 0.0, "absorption_of_a_small_sphere_in_water_um2_per_um3": {"400 to 700 nm": 17, "700 to 1350 nm": 5.5}, "mean_interband_ε2_from_800_to_2500_nm": 30}, "ground_state": {"method": "r²SCAN", "program": "dft", "energy_above_hull_meV_per_atom": 0, "magnetic_order": "none"}, "notes_on_the_results": {"notes": ["The free electrons' plasma energy is 2.57 eV (2.7 across c and 2.3 along c). The plasmon is given for light polarised across c, where the crystal conducts best. That polarisation's ε₁ first rises through zero at 0.60 eV, but with an ε₂ of 38 that is too damped to count as a plasmon. The lowest zero that is sharp, or has little loss, is the plasmon at 8.49 eV. By axis, the lowest plasmons are: none under 8 eV (a zero at 0.60 eV is too damped) across c and 7.42 eV (a zero at 0.78 eV is too damped) along c.", "For light polarised across c, the ε₂ of the transitions between bands is already over 1 at 0.3 eV, the lowest energy that is looked at, so no onset is given. A clear window, in which it stays under 1 just above the plasmon, is looked for only where the plasmon lies under 5 eV.", "At 633 nm, by axis, ε is 2.5 + 15i across c and −5.4 + 26i along c. Depending on the polarisation, it reflects 46% across c and 62% along c, a contrast of 15 points by the unrounded values.", "The absorption of a small sphere of it in water has no strong, clear peak between 0.5 and 5 eV, but rises to 79 μm² per μm³ by 5 eV. The sphere's plasmon needs ε₁ near −3.5 and a small ε₂.", "From 1.68 eV to 2.77 eV, ε₁ is negative for one polarisation and positive for another, and that is the widest of several such stretches. But to count as hyperbolic it has to be larger in size than ε₂ in both, and no such range is 0.05 eV wide. Within that stretch it comes nearest at 2.16 eV, where ε is 4.1 + 16i across c and −7.8 + 22i along c."]}, "run_times": {"this_property": ["r²SCAN single point with independent-particle optics (18 atoms, 242 k-points, 121-point k-mesh for the optics, 341 bands, k·p interpolation between the k-points): 49 s on 16 vCPUs (AMD EPYC)."]}}